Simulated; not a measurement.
{"formula": "AgCrTe2", "space_group": "R3m", "property": "magnetic ground state among collinear orders", "method": {"name": "r²SCAN+rVV10", "program": "dft", "known_error": "On insulators without a U in our tests, it told rightly whether a magnet has a net moment or is an antiferromagnet in 124 of 135, missed measured ordered moments by 0.4 μB on average, and gave an order to 9 of 22 that really have none."}, "notes": ["The moments are spins alone, and a site's is that within a sphere whose radius is about 0.4 of its atom's shortest bond.", "A label such as Te1 counts that element's sites, in the structure's order.", "The values with spin–orbit coupling rest on a further run, with no atom moved and the spins started along c. All the others leave it out."], "caution": "Some of these results are doubtful; see the notes after them.", "values": {"magnetic_order": "antiferromagnetic", "kind_of_order_is_decided_in_this_method": true, "net_moment_μB_per_formula_unit": 0.0, "site_moments_μB": {"Cr": [3.18, -3.18], "Te1": [0.1, -0.1], "Te2": [0.14, -0.14]}, "with_spin_orbit": {"sizes_of_spin_moments_μB": {"Cr": 3.19}}, "without_it_on_the_same_k_points": {"sizes_of_spin_moments_μB": {"Cr": 3.18}}, "list_of_orders": [{"order": "the ground state's order (spins opposed in none of the Cr–Cr pairs at 4.06 Å, none at 7.02 Å and all at 7.62 Å)", "energy_meV_per_magnetic_atom": -4.5}, {"order": "spins opposed in none of the Cr–Cr pairs at 4.06 Å, none at 7.02 Å and half at 7.62 Å", "energy_meV_per_magnetic_atom": -2.0}, {"order": "parallel spins", "energy_meV_per_magnetic_atom": 0}, {"order": "spins opposed in 1/3 of the Cr–Cr pairs at 4.06 Å, 2/3 at 7.02 Å and 5/6 at 7.62 Å", "energy_meV_per_magnetic_atom": 24}]}, "structure": {"cell": {"a": 4.056, "c": 21.766}, "sites": [["Ag", "3a", 0, 0, 0], ["Cr", "3a", 0, 0, 0.1455], ["Te", "3a", 0, 0, 0.4092], ["Te", "3a", 0, 0, 0.877]], "relaxed_in": "r²SCAN+rVV10", "starting_structure": "a calculated one from the Materials Project"}, "ground_state": {"method": "r²SCAN+rVV10", "program": "dft", "energy_above_hull_meV_per_atom": 39}, "notes_on_the_results": {"notes": ["By their coarse meshes of k-points, the list's energies can be several meV off.", "Spins are parallel out to 7.02 Å, and opposed in all of the Cr–Cr pairs at 7.62 Å and in none at 8.11 Å. The spins form alternating (001) layers, 7.3 Å apart.", "This is the lowest state found from seven collinear starts. The list's distances and energies, per Cr, are from rougher runs with fewer k-points, on the structure relaxed from parallel spins. With the full k-points, and relaxed only where that promised a gain, this state lies 4.6 meV per Cr below parallel spins. The list leaves out further states, from +55 up.", "Calculated moments can open a gap as narrow as this crystal's in one that is really a metal, as r²SCAN's do in TaSe₂, though a real gap may also be wider."]}}